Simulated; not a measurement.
{"formula": "La6Bi2PTe3", "space_group": "C2/m", "property": "plasma frequency and Fermi velocity", "method": {"name": "r²SCAN+rVV10", "program": "The DFT code and BoltzTraP2 26.3.1", "known_error": "In our tests on 28 metals, its plasma frequencies missed the measured ones by 13% in the median and were mostly too high, most of all in the magnets Fe and FeSn, at 1.7 and 2.6 times the measured."}, "notes": ["BoltzTraP2 interpolated the bands from 2799 irreducible k-points. The sums over the Fermi surface are at 300 K, without spin–orbit coupling. The plasma frequency is Drude's, unscreened. All electrons are taken to have one mean free path λ, which isn't calculated. Correlations that make electrons heavier are left out."], "values": {"plasma_frequency_eV": 2.33, "rms_fermi_velocity_1e5_m_per_s": 4.05, "resistivity_times_mean_free_path_1e-16_ohm_m2": 39.4, "lowest_plasma_frequency_eV": 1.99, "highest_plasma_frequency_eV": 2.57, "resistivity_times_mean_free_path_along_best_axis_1e-16_ohm_m2": 32.0, "resistivity_times_mean_free_path_along_worst_axis_1e-16_ohm_m2": 54.3}, "structure": {"cell": {"a": 19.913, "b": 4.537, "c": 9.177, "beta": 103.36}, "sites": [["La", "4i", 0.1533, 0, 0.0774], ["La", "4i", 0.1659, 0, 0.5835], ["La", "4i", 0.4986, 0, 0.2203], ["Bi", "4i", 0.3338, 0, 0.666], ["P", "2a", 0, 0, 0], ["Te", "2c", 0, 0, 0.5], ["Te", "4i", 0.3289, 0, 0.1632]], "relaxed_in": "r²SCAN+rVV10", "starting_structure": "a calculated one from the Alexandria database"}, "ground_state": {"method": "r²SCAN+rVV10", "program": "dft", "energy_above_hull_meV_per_atom": 18, "magnetic_order": "none"}, "notes_on_the_results": {"notes": ["The plasma frequency is 2.57 eV along b, 2.39 at 20° from a and 1.99 at 20° from the normal to the ab plane, with a root mean square of 2.33. On their own k-mesh, these sums have 0.43 states per eV and atom at the Fermi level.", "The resistivity times λ is 32.0 × 10⁻¹⁶ Ω m² along b, 37.6 at 18° from a and 54.3 at 18° from the normal to the ab plane, with a harmonic mean of 39.4."]}, "run_times": {"this_property": ["r²SCAN+rVV10 single point with band energies, 10 runs (12 atoms, 135 k-points): from 15 s (bands at 58 k-points) to 1.8 min (bands at 1,400 k-points) on 16 vCPUs (AMD EPYC), summing to 9.2 min.", "BoltzTraP2, band interpolation and Boltzmann transport, 5 runs (12 atoms): from 2 s (4 bands, 58 irreducible k-points) to 35 s (5 bands, 2,799 irreducible k-points) on 4 vCPUs (AMD EPYC), summing to 49 s.", "Together these used 2.5 vCPU-hours."]}}